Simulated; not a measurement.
{"formula": "Fe4IrGa", "space_group": "P4/mmm", "property": "Bader charges", "method": {"name": "r²SCAN, with Bader's analysis of the density", "program": "our DFT code", "known_error": "In our tests on over 100 crystals, our DFT code's and VASP's mean charges of an element differed by 0.01 e in the median, and by about 0.3 e at most, in perchlorates, where our DFT code's match a calculation with all the electrons."}, "notes": ["Sites are numbered by element in the order of the structure's list, and are given only where an element's atoms differ by 0.05 e or more.", "A Bader charge is not an oxidation state: in a salt it's usually smaller, and in an alloy it also counts how the atoms share the space.", "Our own script averages the atoms' charges, and gives any maximum of the density on a bond between two like atoms of a non-metal or metalloid to those atoms.", "Electrons between the atoms, as in an electride, count as an atom's unless the density has a maximum there.", "The values leave out spin–orbit coupling.", "The remaining notes are on the crystal's structure and ground state.", "r²SCAN puts the magnetic metals Cr, Fe and Co too low in energy beside many of their compounds, so one that has been made can seem unstable, most of all where that element is among its competing phases.", "The magnetic orders were compared without spin–orbit coupling, which is strong on Ir, and can change which is lowest.", "r²SCAN can give a metal moments that are too large, or that the real one lacks, and can choose the wrong order."], "structure": {"cell": {"a": 3.013, "c": 8.319}, "sites": [["Fe", "2g", 0, 0, 0.3374], ["Fe", "2h", 0.5, 0.5, 0.1787], ["Ir", "1a", 0, 0, 0], ["Ga", "1d", 0.5, 0.5, 0.5]], "relaxed_in": "r²SCAN", "starting_structure": "a calculated one from the Alexandria database"}, "values": {"mean_charges_e": {"Fe": 0.23, "Ir": -0.91, "Ga": -0.02}, "charges_of_unlike_sites_e": {"Fe1": 0.04, "Fe2": 0.42}, "mean_basin_volumes_Å3": {"Fe": 11.2, "Ir": 18.1, "Ga": 12.8}}, "ground_state": {"method": "r²SCAN", "program": "our DFT code", "energy_above_hull_meV_per_atom": 79, "magnetic_order": "ferromagnetic"}, "run_times": {"this_property": ["Our DFT code, r²SCAN single point with Bader charges (6 atoms, 1,152 k-points, spin-polarised): 95 s on 4 vCPUs (Intel Xeon)."]}}